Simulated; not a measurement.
{"material": "amorphous Ti₅₃Nb₄₇ oxide", "family": "optical oxide films and glasses", "design": {"base": "Ti", "second": "Nb", "second_percent": 47, "third": null, "third_percent": 0, "fourth": null, "fourth_percent": 0}, "nominal_atomic_percent": {"Nb": 14.53, "O": 69.09, "Ti": 16.38}, "method": "One cell of this glass, which learned potentials quenched from the melt and DFT then relaxed. One cell's values scatter about the glass's. Springs kept the hot anions from pairing. So fast a quench leaves more disorder than a real glass has, and the composition may really crystallise or unmix. VASP then calculated the cells in r²SCAN+rVV10 at one k-point, without spin. A cell counts as relaxed if no force is over 0.15 eV/Å. A learned potential proposes how the ions follow a strain or a field, and directions in which it slides are pinned. That can leave one cell's modulus a fifth too high. The moduli are Voigt's averages, an upper bound. Neighbours are counted within 1.32 times the cation's usual distance to its three nearest anions, and their means are over the cations. The mean bond length averages each kind of bond's median. The formation energy is from the elements' crystals and molecules, whose runs had their own cutoff and k-meshes, with no correction. The electrons' responses are plain r²SCAN's. The spectrum is of independent electrons on a finer mesh, with the empty bands raised by HSE06's shift. Tauc's line is fitted where α is 30,000 to 200,000 per cm, and no gap is given where it ends well below the cells' lowest transitions. The index is at 633 nm, from ε∞ in a finite field, with that spectrum's dispersion.", "check_against_measurements": {"summary": "Against measurements on dense films and bulk glasses of oxides and oxynitrides, this method's mean error, and its root-mean-square error in a change, were: density 1% low and 5% (45 cases); Young's modulus 18% low and 21% (29 cases); index 1% high and 3% (34 cases); dielectric constant κ 3% low and 37% (76 cases); Tauc gap 13% low and 23% (31 cases, and 1 with no value). Over amorphous materials of all sorts, they were 1% high and 2% for 50 bond lengths, and 1% high and 13% for 53 coordination numbers. No formation energy or thermal conductivity was compared.", "properties": {"density": {"bar": "met", "least_change_taken_as_resolved": "12%"}, "Young's modulus": {"bar": "missed, with an error in a change of 21% (23% among films), against a bar of 11% and 64% for predicting no change", "least_change_taken_as_resolved": "26%"}, "refractive index": {"bar": "missed, with an error in a change of 4.1% among films, against a bar of 3.5% and 19% for predicting no change", "least_change_taken_as_resolved": "7%"}, "dielectric constant κ": {"bar": "missed, with an error in a change of 37% (45% among films), against a bar of 15% and 90% for predicting no change", "least_change_taken_as_resolved": "57%"}, "Tauc gap": {"bar": "missed, with an error in a change of 23%, against a bar of 9% and 39% for predicting no change", "least_change_taken_as_resolved": "26%"}, "mean bond length": {"bar": "missed, with an error in a change of 2.7% among films, against a bar of 2% and 22% for predicting no change", "least_change_taken_as_resolved": "4%"}, "mean coordination number": {"bar": "missed, with an error in a change of 13% (15% among films), against a bar of 10% and 69% for predicting no change", "least_change_taken_as_resolved": "17%"}}}, "atoms_in_the_cell": {"Nb": 14, "O": 67, "Ti": 16}, "density_g_per_cm3": 4.147, "youngs_modulus_gpa": 90.604, "mean_coordination": 5.667, "mean_bond_length_angstrom": 1.953, "formation_energy_ev_per_atom": -3.059, "static_dielectric_constant": 22.323, "refractive_index": 2.276, "tauc_gap_ev": 4.162, "bulk_modulus_gpa": 64.63, "shear_modulus_gpa": 35.774, "electronic_dielectric_constant": 4.892, "hse06_gap_between_levels_at_gamma_ev": 4.231, "failures": [], "structure_from_the_learned_potential": {"cubic_cell_side_angstrom": 10.783, "positions_angstrom": {"Nb": [[4.016, 6.622, 9.987], [3.044, 10.336, 9.897], [8.994, 1.061, 0.774], [3.648, 3.061, 8.909], [6.401, 0.413, 6.972], [0.028, 3.546, 8.103], [6.6, 1.629, 3.244], [0.918, 2.279, 4.874], [1.147, 7.418, 2.191], [9.237, 6.212, 6.065], [4.44, 6.268, 3.024], [6.495, 2.845, 0.278], [6.887, 8.303, 8.191], [4.859, 9.917, 2.24]], "O": [[4.762, 0.497, 6.166], [5.899, 3.09, 2.085], [1.786, 8.304, 0.799], [5.055, 2.332, 4.371], [7.225, 7.521, 1.057], [6.999, 1.054, 1.167], [4.456, 6.722, 0.99], [10.553, 7.319, 5.297], [4.538, 9.871, 0.403], [9.977, 7.932, 2.093], [7.593, 7.054, 4.727], [1.869, 3.196, 9.061], [9.013, 3.118, 7.812], [5.598, 7.15, 8.8], [9.489, 0.185, 10.013], [3.319, 8.416, 9.367], [8.726, 4.304, 1.917], [4.668, 1.031, 2.371], [2.654, 2.9, 1.298], [1.26, 9.854, 9.069], [8.239, 2.525, 10.445], [3.894, 4.596, 2.708], [6.456, 10.436, 3.37], [10.524, 9.794, 6.718], [6.453, 5.611, 2.795], [8.631, 9.834, 1.405], [9.567, 2.275, 5.395], [5.064, 5.844, 4.843], [7.506, 4.838, 6.377], [2.076, 1.278, 3.138], [0.206, 1.516, 8.101], [2.071, 0.492, 0.381], [8.736, 9.65, 4.337], [1.173, 7.419, 7.74], [10.288, 5.253, 7.181], [8.568, 0.222, 7.309], [2.28, 0.974, 5.631], [8.527, 1.748, 2.867], [9.087, 6.102, 0.327], [6.556, 4.74, 10.781], [9.235, 5.062, 4.485], [10.511, 2.592, 0.772], [3.27, 9.721, 3.077], [2.683, 6.986, 3.26], [3.495, 0.878, 8.771], [0.66, 5.652, 1.6], [7.932, 8.655, 9.609], [0.819, 9.058, 3.4], [4.219, 4.812, 9.348], [10.623, 4.528, 9.695], [6.559, 2.245, 7.421], [5.058, 2.311, 10.077], [10.59, 0.385, 1.875], [1.005, 3.371, 6.389], [10.381, 8.008, 10.062], [7.328, 3.396, 4.346], [7.405, 1.027, 5.265], [2.194, 6.279, 9.986], [2.734, 3.161, 4.483], [0.112, 0.398, 4.543], [0.213, 3.156, 3.333], [8.273, 7.345, 7.28], [6.067, 10.082, 8.435], [5.478, 8.217, 3.262], [6.593, 9.161, 6.137], [3.982, 3.188, 7.1], [2.329, 9.107, 5.576]], "Ti": [[6.954, 8.757, 4.424], [10.243, 4.644, 0.67], [1.968, 10.301, 4.275], [3.647, 2.709, 2.809], [7.454, 5.743, 1.199], [1.259, 1.714, 1.476], [1.27, 7.867, 9.516], [9.228, 0.312, 5.581], [7.888, 3.005, 6.386], [10.412, 10.725, 8.428], [6.762, 5.324, 4.623], [9.164, 3.501, 3.528], [9.893, 9.709, 2.818], [8.852, 8.133, 0.408], [0.84, 8.393, 6.319], [3.817, 2.07, 5.689]]}}, "structure_relaxed_by_dft": {"cubic_cell_side_angstrom": 10.791, "positions_angstrom": {"Nb": [[3.997, 6.638, 10.009], [3.011, 10.373, 9.922], [8.997, 1.086, 0.771], [3.651, 3.072, 8.908], [6.408, 0.399, 6.95], [0.047, 3.552, 8.086], [6.624, 1.606, 3.255], [0.923, 2.25, 4.861], [1.132, 7.42, 2.176], [9.25, 6.216, 6.071], [4.411, 6.283, 3.035], [6.486, 2.882, 0.299], [6.871, 8.286, 8.189], [4.889, 9.9, 2.22]], "O": [[4.759, 0.476, 6.167], [5.885, 3.082, 2.114], [1.781, 8.325, 0.799], [5.087, 2.319, 4.393], [7.256, 7.563, 1.209], [7.003, 1.07, 1.166], [4.438, 6.752, 1.018], [10.561, 7.338, 5.303], [4.511, 9.881, 0.399], [9.987, 7.958, 2.105], [7.626, 7.014, 4.718], [1.861, 3.22, 9.04], [9.038, 3.104, 7.769], [5.56, 7.147, 8.773], [9.467, 0.199, 10.008], [3.297, 8.425, 9.401], [8.729, 4.33, 1.937], [4.697, 1.003, 2.381], [2.664, 2.918, 1.322], [1.242, 9.873, 9.079], [8.243, 2.577, 10.478], [3.897, 4.598, 2.739], [6.483, 10.413, 3.36], [10.548, 9.832, 6.703], [6.43, 5.591, 2.826], [8.651, 9.87, 1.421], [9.598, 2.233, 5.363], [5.037, 5.846, 4.871], [7.546, 4.838, 6.358], [2.117, 1.254, 3.147], [0.193, 1.522, 8.112], [2.068, 0.536, 0.396], [8.759, 9.646, 4.34], [1.163, 7.44, 7.746], [10.305, 5.27, 7.202], [8.57, 0.214, 7.302], [2.272, 0.968, 5.641], [8.554, 1.734, 2.864], [9.061, 6.133, 0.317], [6.526, 4.783, 0.064], [9.362, 5.0, 4.525], [10.501, 2.607, 0.758], [3.303, 9.699, 3.062], [2.658, 6.987, 3.268], [3.48, 0.913, 8.797], [0.636, 5.659, 1.569], [7.875, 8.599, 9.657], [0.844, 9.067, 3.388], [4.196, 4.819, 9.387], [10.599, 4.546, 9.681], [6.56, 2.239, 7.378], [5.077, 2.344, 10.07], [10.619, 0.403, 1.855], [0.987, 3.372, 6.359], [10.382, 8.066, 10.105], [7.367, 3.39, 4.335], [7.417, 1.016, 5.249], [2.172, 6.286, 9.991], [2.755, 3.146, 4.488], [0.123, 0.365, 4.512], [0.251, 3.066, 3.267], [8.286, 7.361, 7.278], [6.091, 10.074, 8.42], [5.476, 8.198, 3.31], [6.613, 9.152, 6.115], [3.986, 3.201, 7.101], [2.345, 9.12, 5.576]], "Ti": [[6.973, 8.727, 4.407], [10.217, 4.671, 0.631], [2.008, 10.299, 4.248], [3.678, 2.698, 2.818], [7.458, 5.777, 1.254], [1.237, 1.766, 1.51], [1.265, 7.881, 9.525], [9.258, 0.285, 5.57], [7.91, 2.988, 6.358], [10.401, 10.734, 8.432], [6.718, 5.317, 4.648], [9.202, 3.501, 3.524], [9.932, 9.748, 2.825], [8.85, 8.168, 0.427], [0.852, 8.413, 6.316], [3.82, 2.062, 5.699]]}}, "run_times": ["melt and quench on the learned potential PET-MAD-S 1.6 (with VASP's single points, to correct its pressure), 6 runs (97 atoms): 6,714 to 12,232 s each on 4 vCPUs (AMD EPYC).", "r²SCAN+rVV10 relaxation in VASP, 6 runs (97 atoms): 316 to 1,479 s each on 16 vCPUs (AMD EPYC, Intel Xeon).", "r²SCAN response to a field in VASP, 4 runs (97 atoms): 2,113 to 3,486 s each on 16 vCPUs (AMD EPYC).", "r²SCAN+rVV10 force constants in VASP, 4 runs (97 atoms): 880 to 1,146 s each on 16 vCPUs (AMD EPYC, Intel Xeon).", "r²SCAN+rVV10 elastic constants in VASP, 6 runs (97 atoms): 1,060 to 1,784 s each on 16 vCPUs (AMD EPYC, Intel Xeon).", "HSE06 levels in VASP, 4 runs (97 atoms): 226 to 366 s each on 16 vCPUs (AMD EPYC).", "r²SCAN optical spectrum in VASP, 4 runs (97 atoms): 661 to 990 s each on 16 vCPUs (AMD EPYC)."]}